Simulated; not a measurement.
{"formula": "LaCuAl4", "space_group": "Cmcm", "property": "Bader charges", "method": {"name": "r²SCAN, with Bader's analysis of the density", "program": "our DFT code", "known_error": "In our tests on over 100 crystals, our DFT code's and VASP's mean charges of an element differed by 0.01 e in the median, and by about 0.3 e at most, in perchlorates, where our DFT code's match a calculation with all the electrons."}, "notes": ["Sites are numbered by element in the order of the structure's list, and are given only where an element's atoms differ by 0.05 e or more.", "A Bader charge is not an oxidation state: in a salt it's usually smaller, and in an alloy it also counts how the atoms share the space.", "Our own script averages the atoms' charges, and gives any maximum of the density on a bond between two like atoms of a non-metal or metalloid to those atoms.", "Electrons between the atoms, as in an electride, count as an atom's unless the density has a maximum there."], "values": {"mean_charges_e": {"La": 1.16, "Cu": -2.67, "Al": 0.38}, "charges_of_unlike_sites_e": {"Al1": -0.25, "Al2": 0.24, "Al3": 0.76}, "mean_basin_volumes_Å3": {"La": 22.2, "Cu": 25.3, "Al": 16.2}}, "structure": {"cell": {"a": 4.18, "b": 15.935, "c": 6.748}, "sites": [["La", "4c", 0, 0.3877, 0.25], ["Cu", "4c", 0, 0.7288, 0.25], ["Al", "4a", 0, 0, 0], ["Al", "4c", 0, 0.5787, 0.25], ["Al", "8f", 0, 0.1874, 0.0567]], "relaxed_in": "r²SCAN", "starting_structure": "a calculated one from the Alexandria database"}, "ground_state": {"method": "r²SCAN", "program": "our DFT code", "energy_above_hull_meV_per_atom": 44, "magnetic_order": "none"}, "run_times": {"this_property": ["Our DFT code, r²SCAN single point with Bader charges (12 atoms, 384 k-points): 53 s on 4 vCPUs (AMD EPYC)."]}}